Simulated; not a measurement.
{"formula": "Ac2GeMoO8", "space_group": "I-4", "property": "electric field gradients and quadrupole couplings", "method": {"name": "r²SCAN", "program": "dft", "known_error": "In our tests on 74 crystals, 83 quadrupole couplings of various elements lay typically 10% from the measured ones, and within 25% four times in five, though small ones can be far off."}, "notes": ["The gradients are for atoms at rest. Vzz is the tensor's principal value of largest size. A coupling is the size of eQVzz/h, for the isotope's tabulated quadrupole moment Q (Stone, IAEA, INDC(NDS)-0833, 2021). A site's number counts its element's sites in the structure's order.", "We haven't compared a gradient at Ac1 and Ac2 with measurement, so the known error doesn't cover it.", "The values leave out spin–orbit coupling.", "The remaining notes are on the crystal's structure and ground state.", "The gap in r²SCAN is typically 20 to 30% too narrow, by our tests."], "values": {"sites": {"Ac1": {"Vzz_1e21_V_per_m2": -2.48, "asymmetry": 0.0}, "Ac2": {"Vzz_1e21_V_per_m2": -28.1, "asymmetry": 0.0}, "Ge": {"Vzz_1e21_V_per_m2": 1.59, "asymmetry": 0.0, "isotope": "73Ge", "quadrupole_coupling_size_MHz": 7.52, "highest_NQR_line_MHz": 1.25}, "Mo": {"Vzz_1e21_V_per_m2": 8.99, "asymmetry": 0.0, "isotope": "95Mo", "quadrupole_coupling_size_MHz": 4.78, "highest_NQR_line_MHz": 1.43}, "O1": {"Vzz_1e21_V_per_m2": 2.98, "asymmetry": 0.25, "Vzz_axis": "towards a neighbouring Mo", "isotope": "17O", "quadrupole_coupling_size_MHz": 1.85, "highest_NQR_line_MHz": 0.547}, "O2": {"Vzz_1e21_V_per_m2": 9.13, "asymmetry": 0.1, "Vzz_axis": "towards a neighbouring Ge", "isotope": "17O", "quadrupole_coupling_size_MHz": 5.65, "highest_NQR_line_MHz": 1.69}}}, "structure": {"cell": {"a": 5.393, "c": 12.134}, "sites": [["Ac", "2a", 0, 0, 0], ["Ac", "2c", 0, 0.5, 0.25], ["Ge", "2b", 0, 0, 0.5], ["Mo", "2d", 0, 0.5, 0.75], ["O", "8g", 0.1289, 0.2527, 0.8269], ["O", "8g", 0.1409, 0.7646, 0.4181]], "relaxed_in": "r²SCAN", "starting_structure": "a guess, made by putting other elements into another crystal's structure, and relaxing or resizing it with learned potentials"}, "ground_state": {"method": "r²SCAN", "program": "dft", "energy_above_hull_meV_per_atom": 0, "magnetic_order": "none"}, "notes_on_the_results": {"notes": ["By Löwdin's projections, O1's p orbital along the axis of Vzz holds 1.51 electrons, and the two across it 1.63 each on average; O2's p orbital along the axis of Vzz holds 1.52 electrons, and the two across it 1.74 each on average. These counts move charge from anions to cations, so they compare only between sites with like neighbours, and to about 0.03 electron. In our tests such counts followed large changes of a gradient, but not always those of about 10%."]}, "run_times": {"this_property": ["r²SCAN single point with electric field gradients (12 atoms, 200 k-points): 24 s on 4 vCPUs (Intel Xeon).", "r²SCAN single point (12 atoms, 200 k-points): 33 s on 4 vCPUs (Intel Xeon).", "Together these used 3.8 vCPU-minutes."]}}